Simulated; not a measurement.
{"formula": "Er2NiAs2", "space_group": "P6_3/mmc", "property": "Bader charges", "method": {"name": "r²SCAN, with Bader's analysis of the density", "program": "our DFT code", "known_error": "In our tests on ten compounds of lanthanides with 4f in the core, our DFT code's charge on the lanthanide was 0.03 to 0.08 e higher than VASP's, and no other element's differed by more."}, "notes": ["Sites are numbered by element in the order of the structure's list, and are given only where an element's atoms differ by 0.05 e or more.", "A Bader charge is not an oxidation state: in a salt it's usually smaller, and in an alloy it also counts how the atoms share the space.", "Our own script averages the atoms' charges, and gives any maximum of the density on a bond between two like atoms of a non-metal or metalloid to those atoms.", "Electrons between the atoms, as in an electride, count as an atom's unless the density has a maximum there.", "The remaining notes are on the crystal's structure and ground state.", "Er is calculated as trivalent, with its 4f electrons held in the core, so their moment and levels are left out. Its PAW file is pslibrary's, regenerated with an added f projector that was set by agreement with VASP."], "structure": {"cell": {"a": 4.049, "c": 14.034}, "sites": [["Er", "4f", "1/3", "2/3", 0.6175], ["Ni", "2b", 0, 0, 0.25], ["As", "2a", 0, 0, 0], ["As", "2c", "1/3", "2/3", 0.25]], "relaxed_in": "r²SCAN", "starting_structure": "a calculated one from the Materials Project"}, "values": {"mean_charges_e": {"Er": 1.71, "Ni": -0.45, "As": -1.49}, "charges_of_unlike_sites_e": {"As1": -1.75, "As2": -1.22}, "mean_basin_volumes_Å3": {"Er": 15.6, "Ni": 14.9, "As": 26.8}}, "ground_state": {"method": "r²SCAN", "program": "our DFT code", "energy_above_hull_meV_per_atom": 27, "magnetic_order_without_4f_moments": "none"}, "run_times": {"this_property": ["Our DFT code, r²SCAN single point with Bader charges (10 atoms, 576 k-points): 41 s on 4 vCPUs (AMD EPYC)."]}}